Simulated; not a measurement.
{"formula": "Y2InSn", "space_group": "Amm2", "property": "Bader charges", "method": {"name": "r²SCAN, with Bader's analysis of the density", "program": "our DFT code", "known_error": "In our tests on over 100 crystals, our DFT code's and VASP's mean charges of an element differed by 0.01 e in the median, and by about 0.3 e at most, in perchlorates, where our DFT code's match a calculation with all the electrons."}, "notes": ["A Bader charge is not an oxidation state: in a salt it's usually smaller, and in an alloy it also counts how the atoms share the space.", "Our own script averages the atoms' charges, and gives any maximum of the density on a bond between two like atoms of a non-metal or metalloid to those atoms.", "Electrons between the atoms, as in an electride, count as an atom's unless the density has a maximum there.", "The values leave out spin–orbit coupling."], "values": {"mean_charges_e": {"Y": 1.55, "In": -1.42, "Sn": -1.68}, "mean_basin_volumes_Å3": {"Y": 18.7, "In": 35.8, "Sn": 38.4}}, "structure": {"cell": {"a": 4.293, "b": 4.557, "c": 11.404}, "sites": [["Y", "2a", 0, 0, 0], ["Y", "2b", 0.5, 0, 0.2727], ["In", "2a", 0, 0, 0.7253], ["Sn", "2b", 0.5, 0, 0.5499]], "relaxed_in": "r²SCAN", "starting_structure": "a calculated one from the Open Quantum Materials Database"}, "ground_state": {"method": "r²SCAN", "program": "our DFT code", "energy_above_hull_meV_per_atom": 18, "magnetic_order": "none"}, "run_times": {"this_property": ["Our DFT code, r²SCAN single point with Bader charges (4 atoms, 1,944 k-points): 46 s on 4 vCPUs (AMD EPYC)."]}}